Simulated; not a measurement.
{"formula": "Pb2ZrTiO6", "space_group": "R3m", "property": "a dopant's or impurity's charge states, levels and formation energy", "of": {"defect": "interstitial Pd"}, "series": ["Guests between the atoms in Pb2ZrTiO6 (R3m)", "Pd between the atoms in different crystals"], "results": {"r²SCAN": {"method": {"name": "r²SCAN supercell at one k-point, searched from several starting structures in PBEsol, corrected for its size, and set against HSE06's band edges, with the energies of the states that are stable or nearly so from a larger supercell of 130 atoms", "program": "VASP 6.6.1 for the supercells and the alignment of the band edges, and our DFT code for the host's permittivities, gap in HSE06 and competing phases, with our own scripts for the search, the relaxations and the size correction", "known_error": "As it's run here, against 10 measured levels of interstitials (all in Si or Ge), this method was 0.08 eV off on average, or 7% of the gap (18% at worst), where guessing mid-gap is 27% off. Any that it didn't find in the gap (2) count as at its edge. That passed our mark. As it's run here, against 33 measured levels of 4d and 5d metals on a site (21 in Si or Ge), this method was 0.18 eV off on average, or 14% of the gap (35% at worst), and mostly too high, where guessing mid-gap is 26% off. Any that it didn't find in the gap (5) count as at its edge. That passed our mark. The tests of the method as it's run here weren't blind: the calculation, and our rules for which values count, were refined after results on those cases had been seen, though nothing was fitted to them. Formation energies were checked only for 8 interstitial 3d metals in Si, and were 0.43 eV (16%) from measured ones on average, and mostly too low.", "formation_energies": "They are VASP's, all lowered by 0.06 eV, which is our DFT code's difference from it on single points at a charge of +2, each with its own elements. That is because VASP's PAW files here are lighter."}, "values": {"host_band_gap_in_HSE06_eV": 3.88, "stable_charges": [4, 2, 1, 0], "further_charges_may_be_stable": true, "transition_levels": [{"charges": "+4/+2", "above_valence_band_eV": 0.95, "below_conduction_band_eV": 2.93}, {"charges": "+2/+1", "above_valence_band_eV": 2.16, "below_conduction_band_eV": 1.72}, {"charges": "+1/0", "above_valence_band_eV": 2.34, "below_conduction_band_eV": 1.54}], "formation_energy_with_fermi_level_at_valence_band_top_eV": {"+4": -3.44, "+3": -2.49, "+2": -1.54, "+1": 0.61, "0": 2.95}, "formation_energy_with_fermi_level_in_mid_gap_eV": 2.33, "growth_for_these_energies": {"favours_the_defect": "most", "chemical_potentials_from_elements_at_0_K_eV": {"Pd": 0.0}, "in_equilibrium_with": ["the phases into which the crystal would decompose, in its place", "solid Pd₃Pb from the Materials Project", "solid PbPdO₂ from the Materials Project", "solid PbO from the Materials Project"]}, "unpaired_electrons": {"+4": 0, "+2": 0, "+1": 1, "0": 0}, "capture_of_a_carrier": {"charge_before": 1, "captures": "hole", "zero_phonon_line_eV": 2.16, "relaxation_energy_eV": 1.16, "mean_phonon_energy_meV": null, "huang_rhys_factor": null, "classical_barrier_to_nonradiative_capture_eV": null, "emission_peak_if_radiative_eV": 0.99, "emission_width_at_300_K_eV": null}}, "bader_charges": {"method": "Bader's partition of r²SCAN's density in our DFT code, on VASP's structures and spins, in units of e. They are usually much smaller than formal charges.", "by_the_cell's_charge": {"+4": {"guest": 0.92, "nearest_neighbours": [{"element": "O", "count": 4, "mean_charge": -1.16, "in_the_perfect_crystal": -1.3}]}, "+2": {"guest": 0.75, "nearest_neighbours": [{"element": "O", "count": 4, "mean_charge": -1.19, "in_the_perfect_crystal": -1.3}]}, "+1": {"guest": 0.42, "nearest_neighbours": [{"element": "Pb", "count": 1, "mean_charge": 1.33, "in_the_perfect_crystal": 1.4}, {"element": "O", "count": 4, "mean_charge": -1.24, "in_the_perfect_crystal": -1.3}]}, "0": {"guest": 0.04, "nearest_neighbours": [{"element": "O", "count": 3, "mean_charge": -1.24, "in_the_perfect_crystal": -1.29}]}}}, "second_code": {"method": "Our DFT code repeated the stable states in r²SCAN as single points on VASP's structures and spins, with its own PAW files and its own energies of the elements. It then searched each for a lower electronic state, with the spin free and the atoms held. The structures, the band edges, any change in a larger supercell and any hydrogen-like estimate are taken from the first calculation, so those aren't checked.", "levels_above_valence_band": {"(+4/+2)": {"VASP_eV": 0.95, "dft_eV": 1.0, "difference_as_percent_of_the_gap": 1.2}, "(+2/+1)": {"VASP_eV": 2.16, "dft_eV": 2.15, "difference_as_percent_of_the_gap": -0.1}, "(+1/0)": {"VASP_eV": 2.34, "dft_eV": 2.38, "difference_as_percent_of_the_gap": 0.9}}, "formation_energy_from_the_elements_in_mid_gap": {"VASP_eV": 2.39, "dft_eV": 2.33, "difference_as_percent": -2.5}, "search_by_charge": {"+4": "It found no state more than 0.05 eV lower.", "+2": "It found no state more than 0.05 eV lower.", "+1": "It found no state more than 0.05 eV lower.", "0": "It found no state more than 0.05 eV lower."}}, "g0w0": {"method": "Our DFT code ran G₀W₀ from r²SCAN, without spin–orbit coupling, on the host's own cell, with a k-mesh of 4×4×4, and on the defect's closed shells, with the supercell's 60 sites and one k-point. A closed shell's quasiparticle gives the level with the atoms held, and our own code corrects that for the cell's size, taking its charge as a point. VASP's energy of the relaxation that follows is added where an electron leaves, and subtracted where one arrives. A level that takes several electrons at once is the mean of its steps. These levels weren't converged in the cell's size or checked against measurements, and a d or f level can depend strongly on the functional from which G₀W₀ starts.", "host's_gap_eV": 4.11, "levels": {"(+4/+2)": {"r²SCAN's_level_as_percent_of_HSE06's_gap": 24, "G₀W₀'s_level_above_its_valence_band_eV": 0.92, "as_percent_of_its_gap": 22, "steps": [{"from_charge": 4, "to_charge": 3, "G₀W₀'s_level_with_the_atoms_held_eV": 1.5, "r²SCAN's_relaxation_energy_eV": 0.46, "further_fall_to_the_orientation_as_found_eV": 0.07, "note": "That relaxation is to the final state as relaxed again from its copy nearest the initial structure. The further fall is probably an artefact of this supercell and its k-point. It enters the level as a relaxation does, since the larger supercell's change counts from the orientation as found.", "change_in_a_larger_supercell_eV": -0.01}, {"from_charge": 2, "to_charge": 3, "G₀W₀'s_level_with_the_atoms_held_eV": 0.43, "r²SCAN's_relaxation_energy_eV": 0.45, "change_in_a_larger_supercell_eV": -0.01}]}, "(+2/+1)": {"r²SCAN's_level_as_percent_of_HSE06's_gap": 56, "G₀W₀'s_level_above_its_valence_band_eV": 2.25, "as_percent_of_its_gap": 55, "steps": [{"from_charge": 2, "to_charge": 1, "G₀W₀'s_level_with_the_atoms_held_eV": 3.44, "r²SCAN's_relaxation_energy_eV": 1.14, "change_in_a_larger_supercell_eV": -0.05}]}, "(+1/0)": {"r²SCAN's_level_as_percent_of_HSE06's_gap": 60, "G₀W₀'s_level_above_its_valence_band_eV": 2.45, "as_percent_of_its_gap": 60, "steps": [{"from_charge": 0, "to_charge": 1, "G₀W₀'s_level_with_the_atoms_held_eV": 1.52, "r²SCAN's_relaxation_energy_eV": 0.94, "change_in_a_larger_supercell_eV": -0.01}]}}}}, "HSE06": {"method": {"name": "HSE06 supercell at one k-point, with the atoms relaxed from where r²SCAN left them after a search in PBEsol, and corrected for its size, with r²SCAN's changes of energy in a larger supercell of 130 atoms", "program": "Our DFT code, after the semilocal runs in VASP 6.6.1, with our own scripts for the search, the relaxations and the size correction", "known_error": "As it's run here, against 9 measured levels of interstitials (all in Si or Ge), this method was 0.13 eV off on average, or 12% of the gap (28% at worst), where guessing mid-gap is 26% off. Any that it didn't find in the gap (2) count as at its edge. That missed our pass mark, since it lacked over a fifth of the levels. It gave no value for 1 more. As it's run here, against 33 measured levels of 4d and 5d metals on a site (21 in Si or Ge), this method was 0.12 eV off on average, or 10% of the gap (32% at worst), and mostly too high, where guessing mid-gap is 26% off. Any that it didn't find in the gap (6) count as at its edge. That passed our mark. The tests of the method as it's run here weren't blind: the calculation, and our rules for which values count, were refined after results on those cases had been seen, though nothing was fitted to them."}, "values": {"host_band_gap_eV": 3.92, "stable_charges": [4, 3, 2, 1, 0], "further_charges_may_be_stable": true, "transition_levels": [{"charges": "+4/+3", "above_valence_band_eV": 0.77, "below_conduction_band_eV": 3.15}, {"charges": "+3/+2", "above_valence_band_eV": 0.92, "below_conduction_band_eV": 3.0}, {"charges": "+2/+1", "above_valence_band_eV": 2.14, "below_conduction_band_eV": 1.77}, {"charges": "+1/0", "above_valence_band_eV": 2.56, "below_conduction_band_eV": 1.36}], "capture_of_a_carrier": {"charge_before": 1, "captures": "hole", "zero_phonon_line_eV": 2.14, "relaxation_energy_eV": 1.34, "mean_phonon_energy_meV": null, "huang_rhys_factor": null, "classical_barrier_to_nonradiative_capture_eV": null, "emission_peak_if_radiative_eV": 0.8, "emission_width_at_300_K_eV": null}}}, "DD-RSH-CAM": {"method": {"name": "DD-RSH-CAM supercell at one k-point, with the atoms relaxed from where r²SCAN left them after a search in PBEsol, and corrected for its size, with r²SCAN's changes of energy in a larger supercell of 130 atoms", "program": "Our DFT code, after the semilocal runs in VASP 6.6.1, with our own scripts for the search, the relaxations and the size correction", "known_error": "As it's run here, against 9 measured levels of interstitials (all in Si or Ge), this method was 0.23 eV off on average, or 20% of the gap (54% at worst), and mostly too high, where guessing mid-gap is 26% off. Any that it didn't find in the gap (2) count as at its edge. That missed our pass mark, since it lacked over a fifth of the levels. It gave no value for 1 more. As it's run here, against 31 measured levels of 4d and 5d metals on a site (21 in Si or Ge), this method was 0.17 eV off on average, or 13% of the gap (32% at worst), and mostly too high, where guessing mid-gap is 25% off. Any that it didn't find in the gap (6) count as at its edge. That passed our mark. It gave no value for 2 more. The tests of the method as it's run here weren't blind: the calculation, and our rules for which values count, were refined after results on those cases had been seen, though nothing was fitted to them."}, "values": {"host_band_gap_eV": 4.42, "stable_charges": [4, 3, 2, 1, 0], "further_charges_may_be_stable": true, "transition_levels": [{"charges": "+4/+3", "above_valence_band_eV": 0.92, "below_conduction_band_eV": 3.5}, {"charges": "+3/+2", "above_valence_band_eV": 1.23, "below_conduction_band_eV": 3.19}, {"charges": "+2/+1", "above_valence_band_eV": 2.34, "below_conduction_band_eV": 2.08}, {"charges": "+1/0", "above_valence_band_eV": 3.11, "below_conduction_band_eV": 1.31}], "capture_of_a_carrier": {"charge_before": 1, "captures": "hole", "zero_phonon_line_eV": 2.34, "relaxation_energy_eV": 1.4, "mean_phonon_energy_meV": null, "huang_rhys_factor": null, "classical_barrier_to_nonradiative_capture_eV": null, "emission_peak_if_radiative_eV": 0.94, "emission_width_at_300_K_eV": null}}}}, "agreement": "The functionals r²SCAN, HSE06 and DD-RSH-CAM agree that this defect can turn positive (a donor level), but not on its charges: in r²SCAN it is stable at a charge of +4, +2, +1 and 0; in HSE06 and DD-RSH-CAM at +4, +3, +2, +1 and 0. A level counts here however deep it is, and needn't dope the crystal. Further charges may be stable in each. Of the levels that can be compared, (+1/0) differs most: r²SCAN, HSE06 and DD-RSH-CAM put it 60%, 65% and 70% of the way up their gaps, and differ by 10% of the gap. These results aren't independent: the hybrids start from r²SCAN's structures and spins, or from each other's, and try no other charge, and r²SCAN takes HSE06's band edges.", "formation_energy_from_the_elements_in_mid_gap": {"about": "The guest comes from its element at 0 K, and any atom that it replaces returns to its own, so no compound limits their chemical potentials. The Fermi level is in the middle of HSE06's gap, and each method has its own lowest charge there. The elements have r²SCAN's structures and magnetic orders in each method, but for weak moments and moves worth under 0.05 eV, and any change that r²SCAN found in a larger supercell is added in each. Unless it's noted otherwise, the r²SCAN and rev-vdW-DF2 values are VASP's, shifted by our DFT code's difference from it on single points in r²SCAN. The HSE06 value comes from the same code and supercells as its levels, with no dispersion forces. The rev-vdW-DF2 value comes from single points in VASP on r²SCAN's structures and spins, at each charge within 0.5 eV of the lowest in r²SCAN. HSE06's and rev-vdW-DF2's formation energies haven't been checked against measurements. HSE06's value rests on elemental Pd, and a hybrid is poorly suited to a metal with partly filled d bands.", "r²SCAN": {"program": "VASP, shifted towards our DFT code", "charge": 2, "energy_eV": 2.33}, "HSE06": {"program": "our DFT code", "charge": 2, "energy_eV": 2.14, "by_charge_with_fermi_level_at_valence_band_top_eV": {"+4": -3.47, "+3": -2.7, "+2": -1.78, "+1": 0.36, "0": 2.92}}, "rev-vdW-DF2": {"program": "VASP, shifted towards our DFT code", "charge": 2, "energy_eV": 2.49}, "agreement": {"on_the_sign": "they agree", "spread_eV": 0.35, "spread_as_percent_of_the_mean_size": 15}}, "explaining_quantities": {"about": "These are for the first supercell, and the charges that came out stable, except those whose energy is only an estimate. Each functional relaxes from the last one's structure, and stops once it's predicted to gain under 8 meV more (16 in r²SCAN, after its first step), so distances may be a few hundredths of an Å off its own minimum, or still the last one's. One k-point can split bonds that should be equal, by as much as 6% for a soft centre in a narrow gap, and so a splitting of that size doesn't show a real distortion. A guest's move off its site may be false too. Orbitals are Kohn–Sham ones at the supercell's one k-point, which misses the band edges, and count from that functional's own valence-band top with no correction for the cell's charge, so they aren't transition levels. The nearest atoms needn't all be bonded.", "host_band_edges_on_r²SCAN's_structure_with_the_mean_potentials_aligned": {"r²SCAN": {"valence_band_top_eV": 0.0, "conduction_band_bottom_eV": 2.99}, "HSE06": {"valence_band_top_eV": -0.43, "conduction_band_bottom_eV": 3.45}}, "host_static_permittivity_in_r²SCAN_principal_values": [30.0, 177.4, 177.4], "r²SCAN": {"moments_and_shares": "within VASP's atomic spheres", "by_charge": {"+4": {"nearest_atoms_Å": {"O": [2.0, 2.01, 2.02, 2.03]}, "largest_move_of_a_host_atom_Å": 0.81, "the_cell's_moment_μB": 0, "highest_filled_orbital": {"eV": -0.29, "percent_on_the_guest": 3}, "lowest_empty_orbital": {"eV": 0.85, "percent_on_the_guest": 25}}, "+2": {"nearest_atoms_Å": {"O": [2.03, 2.03, 2.04, 2.04]}, "largest_move_of_a_host_atom_Å": 0.86, "the_cell's_moment_μB": 0, "highest_filled_orbital": {"eV": 0.53, "percent_on_the_guest": 34}, "lowest_empty_orbital": {"eV": 2.46, "percent_on_the_guest": 54}}, "+1": {"nearest_atoms_Å": {"O": [2.19, 2.19, 2.21, 2.21], "Pb": [2.65, 2.7]}, "largest_move_of_a_host_atom_Å": 0.91, "the_cell's_moment_μB": 1, "moment_on_the_guest_μB": 0.64, "highest_filled_orbital": {"eV": 1.22, "percent_on_the_guest": 54}, "lowest_empty_orbital": {"eV": 2.55, "percent_on_the_guest": 64}}, "0": {"nearest_atoms_Å": {"O": [2.09, 2.16, 2.37], "Pb": [2.64]}, "largest_move_of_a_host_atom_Å": 0.83, "the_cell's_moment_μB": 0, "highest_filled_orbital": {"eV": 1.42, "percent_on_the_guest": 52}, "lowest_empty_orbital": {"eV": 2.99, "percent_on_the_guest": 0}}}}, "HSE06": {"moments_and_shares": "Hirshfeld's and Voronoi's, in our DFT code", "by_charge": {"+4": {"nearest_atoms_Å": {"O": [1.99, 1.99, 2.01, 2.01]}, "largest_move_of_a_host_atom_Å": 0.83, "the_cell's_moment_μB": 0, "highest_filled_orbital": {"eV": -0.3, "percent_on_the_guest": 2}, "lowest_empty_orbital": {"eV": 1.45, "percent_on_the_guest": 22}}, "+3": {"nearest_atoms_Å": {"O": [2.01, 2.01, 2.02, 2.02]}, "largest_move_of_a_host_atom_Å": 0.77, "the_cell's_moment_μB": 1, "moment_on_the_guest_μB": 0.32, "highest_filled_orbital": {"eV": 0.41, "percent_on_the_guest": 18}, "lowest_empty_orbital": {"eV": 1.43, "percent_on_the_guest": 29}}, "+2": {"nearest_atoms_Å": {"O": [2.01, 2.02, 2.02, 2.03]}, "largest_move_of_a_host_atom_Å": 0.89, "the_cell's_moment_μB": 0, "highest_filled_orbital": {"eV": 0.55, "percent_on_the_guest": 26}, "lowest_empty_orbital": {"eV": 3.58, "percent_on_the_guest": 43}}, "+1": {"nearest_atoms_Å": {"O": [2.18, 2.18, 2.19, 2.2], "Pb": [2.67, 2.68]}, "largest_move_of_a_host_atom_Å": 0.96, "the_cell's_moment_μB": 1, "moment_on_the_guest_μB": 0.66, "highest_filled_orbital": {"eV": 0.88, "percent_on_the_guest": 42}, "lowest_empty_orbital": {"eV": 3.76, "percent_on_the_guest": 55}}, "0": {"nearest_atoms_Å": {"O": [2.09, 2.18, 2.37], "Pb": [2.63]}, "largest_move_of_a_host_atom_Å": 0.85, "the_cell's_moment_μB": 0, "highest_filled_orbital": {"eV": 1.49, "percent_on_the_guest": 45}, "lowest_empty_orbital": {"eV": 3.92, "percent_on_the_guest": 0}}}}, "DD-RSH-CAM": {"moments_and_shares": "Hirshfeld's and Voronoi's, in our DFT code", "by_charge": {"+4": {"nearest_atoms_Å": {"O": [1.97, 1.97, 1.98, 1.99]}, "largest_move_of_a_host_atom_Å": 0.85, "the_cell's_moment_μB": 0, "highest_filled_orbital": {"eV": -0.26, "percent_on_the_guest": 3}, "lowest_empty_orbital": {"eV": 1.98, "percent_on_the_guest": 22}}, "+3": {"nearest_atoms_Å": {"O": [2.0, 2.0, 2.0, 2.0]}, "largest_move_of_a_host_atom_Å": 0.79, "the_cell's_moment_μB": 1, "moment_on_the_guest_μB": 0.36, "highest_filled_orbital": {"eV": 0.42, "percent_on_the_guest": 15}, "lowest_empty_orbital": {"eV": 2.06, "percent_on_the_guest": 30}}, "+2": {"nearest_atoms_Å": {"O": [2.0, 2.01, 2.01, 2.02]}, "largest_move_of_a_host_atom_Å": 0.92, "the_cell's_moment_μB": 0, "highest_filled_orbital": {"eV": 0.59, "percent_on_the_guest": 24}, "lowest_empty_orbital": {"eV": 4.4, "percent_on_the_guest": 39}}, "+1": {"nearest_atoms_Å": {"O": [2.18, 2.18, 2.19, 2.19], "Pb": [2.7, 2.71]}, "largest_move_of_a_host_atom_Å": 1.0, "the_cell's_moment_μB": 1, "moment_on_the_guest_μB": 0.71, "highest_filled_orbital": {"eV": 0.87, "percent_on_the_guest": 32}, "lowest_empty_orbital": {"eV": 4.64, "percent_on_the_guest": 0}}, "0": {"nearest_atoms_Å": {"O": [2.13, 2.22, 2.38, 2.62], "Pb": [2.64, 2.65]}, "largest_move_of_a_host_atom_Å": 0.87, "the_cell's_moment_μB": 0, "highest_filled_orbital": {"eV": 1.51, "percent_on_the_guest": 46}, "lowest_empty_orbital": {"eV": 4.6, "percent_on_the_guest": 0}}}}}, "structure": {"host": {"relaxed_in": "r²SCAN", "relaxed_by": "our DFT code", "cell": {"a": 5.734, "c": 14.243}, "sites": [["Pb", "3a", 0, 0, 0], ["Pb", "3a", 0, 0, 0.4975], ["Zr", "3a", 0, 0, 0.7297], ["Ti", "3a", 0, 0, 0.2297], ["O", "9b", 0.1667, 0.8333, 0.2936], ["O", "9b", 0.1768, 0.8232, 0.7988]], "starting_structure": "a calculated one from the Materials Project"}, "defect_in_r²SCAN": {"supercell_vectors_Å": [[5.734, -6.621, -4.748], [-2.867, 8.276, -4.748], [5.734, 6.621, 4.748]], "the_16_nearest_atoms_from_the_guest_by_charge_Å": {"+4": [["O", -1.47, -0.8, 1.11], ["O", -1.48, 0.78, -1.11], ["O", 1.44, -0.85, 1.14], ["O", 1.45, 0.8, -1.16], ["Pb", -0.35, 1.85, 1.81], ["Pb", -0.39, -2.29, -1.23], ["Zr", -0.12, 1.66, -2.41], ["Ti", 2.93, -0.08, 0.08], ["Ti", -3.05, -0.08, 0.09], ["Zr", 0.0, -1.77, 2.5], ["O", -2.83, -1.62, -1.22], ["O", -2.89, 1.62, 1.14], ["O", 2.91, 1.62, 1.1], ["O", 2.91, -1.57, -1.23], ["O", -0.2, 0.07, 3.53], ["O", -0.23, -3.35, 1.11]], "+2": [["O", 0.02, -1.69, -1.13], ["O", -0.03, 1.69, 1.13], ["O", 1.41, -0.89, 1.17], ["O", -1.42, 0.9, -1.16], ["Pb", 1.98, 1.13, -1.4], ["Pb", -1.85, -1.02, 1.69], ["Zr", -1.48, -0.83, -2.33], ["Ti", -1.46, 2.59, 0.13], ["Ti", 1.55, -2.55, 0.11], ["Zr", 1.47, 0.83, 2.48], ["O", 2.79, -1.66, -1.2], ["O", -2.86, 1.64, 1.12], ["O", 0.04, -3.38, 1.1], ["O", 2.95, 1.65, 1.14], ["O", -0.1, 3.35, -1.2], ["O", -2.94, -1.73, -1.2]], "+1": [["O", 0.06, -1.75, -1.31], ["O", -0.09, 1.75, 1.31], ["O", -1.53, -0.83, 1.35], ["O", 1.55, 0.86, -1.32], ["Pb", -1.93, 1.04, -1.48], ["Pb", 1.9, -0.97, 1.65], ["Zr", -1.43, -2.48, 0.11], ["Zr", 1.41, 2.51, 0.12], ["Ti", 1.47, -0.84, -2.35], ["Ti", -1.39, 0.85, 2.54], ["O", -2.89, 1.55, 1.2], ["O", 2.93, 1.58, 1.16], ["O", -2.87, -1.62, -1.27], ["O", 2.85, -1.68, -1.26], ["O", -0.01, 0.09, 3.58], ["O", 0.12, -0.04, -3.61]], "0": [["O", -0.06, -1.7, -1.22], ["O", -0.18, 1.64, 1.39], ["O", 1.64, 1.02, -1.37], ["Pb", -2.04, 1.06, -1.29], ["Pb", 1.78, -0.97, 1.71], ["Ti", 1.39, -0.81, -2.26], ["O", -1.93, -1.03, 1.76], ["Zr", -1.48, -2.38, 0.23], ["Zr", 1.32, 2.5, 0.19], ["Ti", -1.52, 0.85, 2.54], ["O", 2.78, -1.52, -1.1], ["O", 2.85, 1.63, 1.24], ["O", 0.08, 0.03, -3.51], ["O", -2.96, 1.48, 1.2], ["O", -3.02, -1.61, -1.1], ["O", 0.01, 3.44, -1.17]]}}}, "notes": {"on all the methods": ["Charges from +4 to 0 were calculated, in a supercell of 60 atoms whose images lie 10.0 Å apart. There, at one mean-value k-point, away from Γ, VASP relaxed 170 defect structures with PBEsol, and then, with r²SCAN, the best at each charge that the defect held. A relaxation stops, often at its first step in the second functional, once it is predicted to gain under 4 meV more in the first or 8 meV in the second (16 after its first step), and that gain is counted. One that runs out of steps may have up to 50 meV left. The size correction (after Kumagai and Oba) uses a static permittivity of 30 to 177 by axis. Of the structures in PBEsol, 120 began from random places, at charges of +4, +3, +2, +1 and 0, and five of these came to no usable end. An earlier best structure at each such charge was also relaxed further in PBEsol, towards a tolerance of 0.2 meV. Where PBEsol left other forms near the best there, the lowest few were relaxed in r²SCAN too. Last, four in PBEsol began from the best structure of a nearby charge. That stage, with its finds carried to nearby charges, lowered the first supercell's own state by 0.07 eV at +4. Since the first supercell's size can decide between close structures, three more of them, at charges of +4, +3 and 0, were relaxed in r²SCAN in a larger one too. No clearly lower state came of that.", "No charge more positive than +4 was calculated, though it may reach one, so a level may be missing, and the formation energy too high.", "Only its likeliest places and some random ones were calculated, so a lower one may have been missed.", "A guest that takes a host atom's site, and leaves that atom between the others, can count as this defect too, but the search often misses such forms. The values aren't compared with those of the two as separate defects, which may cost less.", "Only the nearest neighbours are listed, so longer bonds may be left out.", "Every value leaves out spin–orbit coupling, which in r²SCAN narrows the host's gap by 0.03 eV (1%).", "The host was relaxed with its symmetry kept. On a coarser k-mesh that both codes took, VASP's gap with the supercell's PAW files differs from our DFT code's in HSE06 by −0.056 eV (−1.4%), and in DD-RSH-CAM by +0.013 eV (+0.3%). The conduction-band bottom is set by our DFT code's gap, so depths below it from VASP's cells would change by as much against VASP's own.", "DD-RSH-CAM's share of exact exchange comes from the electronic permittivity in r²SCAN, and wasn't made self-consistent. Fitted to the screening in the random-phase approximation on r²SCAN's bands, its inverse range is 1.40 Å⁻¹.", "The search can still miss a lower structure. In 91 settled defects of a random sample, twelve further random starting structures at each charge that they held lowered the least energy at some Fermi level by over 0.1 eV in 11, in r²SCAN's first supercell. The median of those falls was 0.4 eV (17% of the gap), and the largest 1.9 eV. Counting unstable charges too, 27 of 424 states fell by over 0.1 eV. This record's search had one more round than was tested there, and how often that still misses a structure wasn't measured.", "At a charge of +4, the search's last stage replaced its earlier state, for a gain of under 0.5 eV. That earlier state could still be the lower in a larger supercell or a hybrid.", "To scale any error here, 0.1 eV is 2.6% of this crystal's gap in HSE06. The tests and other runs of ours that the methods' notes cite mostly used earlier builds of the programs."], "on r²SCAN": ["Aligned by the mean electrostatic potential, HSE06's valence-band top lies 0.43 eV below r²SCAN's, and its conduction-band bottom 0.46 eV above r²SCAN's, whose gap is 2.99 eV with the supercell's settings. Unless it is said below, a deep level stays put while those edges move, so its depth changes by that edge's shift.", "With r²SCAN, VASP also relaxed the states that are stable or nearly so in a larger supercell, of 130 atoms whose images lie 12.8 Å apart, and corrected them likewise. That changed their energies by +0.18 eV at +4, +0.17 eV at +3, +0.16 eV at +2, +0.11 eV at +1 and +0.09 eV at 0. The results include those changes, while the structures and the relaxation that follows a capture are the first cell's. Any other charge takes the change of the nearest one that was repeated. Counting from the valence-band top, the first cell alone gave (+4/+3) at 0.95 eV; (+3/+2) at 0.96 eV; (+2/+1) at 2.21 eV; (+1/0) at 2.36 eV. A still larger cell might move the formation energy by up to as much again, either way.", "The level (+4/+2) takes more than one electron at once, but there the charge +3 lies 0.00 eV higher, so near that a negative U isn't shown.", "At a charge of +2, it has 4 O at 2.04 Å, and one Pb atom has moved 0.9 Å away from it. At a charge of +1, with one unpaired electron and 59% of the atoms' spin on one Pd, it has 4 O at 2.20 Å and 1 Pb at 2.65 Å, and one Pb atom has moved 0.9 Å away from it. At a charge of +4, it has 4 O at 2.02 Å, and one Pb atom has moved 0.8 Å away from it. At a charge of 0, it has 3 O at 2.09 to 2.37 Å, and one Pb atom has moved 0.8 Å away from it.", "These energies put the crystal 31 meV per atom above its competing phases of other formulas, so it is taken as level with them, which narrows the chemical potentials' range or fixes them.", "At a charge of +1 the defect can capture a hole from the valence-band top, which frees 2.16 eV. The atoms then rearrange, by 36.7 amu^½ Å in mass-weighted distance, and give 1.16 eV to phonons, so the emission peaks at 0.99 eV. Of that relaxation, 0.32 eV is the correction for the cell's size, mostly for the ions' polarisation beyond it. The motion and its forces are only those within the cell. An atom moves by 1.5 Å or more, even to the nearest copy of the final structure. Any error in HSE06's gap passes into these energies. So this capture's relaxation may include a step from one well to another, which one pair of parabolas doesn't describe, and no phonon energy, Huang–Rhys factor, barrier or width is given. This isn't the light of a transition within Pd's own d or f shells, which wasn't calculated. In our tests of an earlier version of this method in GaN, emission peaks were 0.15 to 0.9 eV too low, or 4 to 26% of its gap.", "At a charge of +4, +2 and 0 at least one starting structure didn't settle, or moved atoms too far out for this cell, and is left out. Where Pd has a partly filled d or f shell, its levels are less sure, since r²SCAN misplaces such a shell. No run was made at a negative charge, since the search stops where PBEsol shows no level of the defect's own for more electrons, so such a state isn't ruled out.", "O₂ is taken as no richer than at 1000 K and 1 bar, and all else is at 0 K. With the Fermi level less than 0.86 eV above the valence-band top its energy is below zero, so it would form until it had pushed the Fermi level back.", "The charge +1 is stable by only 0.09 eV, which is within this method's error, so it may not be stable at all. In such a compound of Pb and Ti, HSE06's gap may be too wide as well as too narrow, and the levels' depths err with it. The edges' error also passes into the formation energies of charged states, and of those with a shallow or localised carrier.", "The chemical potentials rest on energies at 0 K in r²SCAN, by our DFT code, of the elements, the host and any competing phases, each relaxed within its symmetry and searched for lower magnetic states in small cells. Those phases were picked from lists of known and predicted crystals by earlier calculations and learned potentials' estimates, so one may have been missed. Unmeasured cells that seem to be only the host with a little of the guest weren't counted."], "on HSE06": ["Our DFT code then relaxed the perfect cell and five of the defect's structures in HSE06, on the same lattice. The perfect cell's atoms moved by up to 0.04 Å, which gained 0.07 eV, and the defect's structures were given the same moves beforehand. The valence-band top and the gap of 3.92 eV are HSE06's by our DFT code for the crystal's own cell, whose atoms were relaxed likewise, but on a k-mesh and with its symmetry kept. That widened the gap by 0.04 eV.", "At each structure's end our DFT code searched for a lower electronic state, with the net spin free. The atoms were held in that search, so it can miss a state that is lower only once they have moved. For the states that count it found none more than 0.03 eV lower.", "With r²SCAN, VASP also relaxed the states that are stable or nearly so in a larger supercell, of 130 atoms whose images lie 12.8 Å apart, and corrected them likewise. That changed their energies by +0.18 eV at +4, +0.17 eV at +3, +0.16 eV at +2, +0.11 eV at +1 and +0.09 eV at 0. HSE06 wasn't run in that cell, and its energies at those charges are given the same changes. Any other charge takes the change of the nearest one that was repeated.", "As the Fermi level rises through the gap, the defect's charge goes from +4 to +3, then +2, then +1, then 0. (+4/+3) lies 0.77 eV above the valence-band top and 3.15 eV below the conduction-band bottom. (+3/+2) lies 0.92 eV above the valence-band top and 3.00 eV below the conduction-band bottom. (+2/+1) lies 2.14 eV above the valence-band top and 1.77 eV below the conduction-band bottom. (+1/0) lies 2.56 eV above the valence-band top and 1.36 eV below the conduction-band bottom. No negative state was found to be stable in the gap.", "Counting from the valence-band top, the study from r²SCAN's energies, in HSE06's gap of 3.88 eV on r²SCAN's structure, has (+4/+2) at 0.95 eV; (+2/+1) at 2.16 eV; (+1/0) at 2.34 eV.", "At a charge of +2, it has 4 O at 2.02 Å, and one Pb atom has moved 0.9 Å away from it. At a charge of +3, with one unpaired electron and 32% of the atoms' spin on one Pd, it has 4 O at 2.01 Å, and one Pb atom has moved 0.8 Å away from it. At a charge of +1, with one unpaired electron and 60% of the atoms' spin on one Pd, it has 4 O at 2.19 Å, and one Pb atom has moved 1.0 Å away from it. At a charge of +4, it has 4 O at 2.00 Å, and one Pb atom has moved 0.8 Å away from it. At a charge of 0, it has 3 O at 2.09 to 2.37 Å, and one Pb atom has moved 0.9 Å away from it.", "The defect's own relaxation in HSE06 gained 0.08 eV at +4, 0.06 eV at +3, 0.05 eV at +2, 0.07 eV at +1 and 0.07 eV at 0.", "At a charge of +1 the defect can capture a hole from the valence-band top, which frees 2.14 eV. The atoms then rearrange, by 37.0 amu^½ Å in mass-weighted distance, and give 1.34 eV to phonons, so the emission peaks at 0.80 eV. Of that relaxation, 0.35 eV is the correction for the cell's size, mostly for the ions' polarisation beyond it. The motion and its forces are only those within the cell. An atom moves by 1.5 Å or more, even to the nearest copy of the final structure. Any error in HSE06's gap passes into these energies. So this capture's relaxation may include a step from one well to another, which one pair of parabolas doesn't describe, and no phonon energy, Huang–Rhys factor, barrier or width is given. This isn't the light of a transition within Pd's own d or f shells, which wasn't calculated. This hybrid's light, as it's calculated here, wasn't checked against measurement.", "At a charge of +4, +2 and 0 at least one starting structure didn't settle, or moved atoms too far out for this cell, and is left out. Where Pd has a partly filled d or f shell, its levels are less sure, since its starting structures and spins come from semilocal functionals, and a hybrid too can misplace such a shell. No run was made at a negative charge, since the search stops where PBEsol shows no level of the defect's own for more electrons, so such a state isn't ruled out.", "The charge +3 is stable by only 0.08 eV, which is within this method's error, so it may not be stable at all. In such a compound of Pb and Ti, HSE06's gap may be too wide as well as too narrow, and the levels' depths err with it."], "on DD-RSH-CAM": ["Our DFT code then relaxed the perfect cell and five of the defect's structures in DD-RSH-CAM, on the same lattice. The perfect cell's atoms moved by up to 0.06 Å, which gained 0.17 eV, and the defect's structures were given the same moves beforehand. The valence-band top and the gap of 4.42 eV are DD-RSH-CAM's by our DFT code for the crystal's own cell, whose atoms were relaxed likewise, but on a k-mesh and with its symmetry kept. That widened the gap by 0.05 eV. DD-RSH-CAM's share of exact exchange falls from 100% at short range to 16% at long range, which is the inverse of the crystal's electronic permittivity, and is half way between at 0.3 Å. Where a band edge is made of d levels whose shell isn't full, DD-RSH-CAM's gap can be far too wide: by 1 to 3 eV in the monoxides from MnO to NiO (Liu et al., 2020, J. Phys.: Condens. Matter 32, 015502). In our tests it is 0.7 eV too wide in TiO₂, whose shell is empty, and in LiCoO₂, whose cobalt has no moment, it is 6.5 eV where HSE06 gives 4.2.", "At each structure's end our DFT code searched for a lower electronic state, with the net spin free. The atoms were held in that search, so it can miss a state that is lower only once they have moved. For the states that count it found none more than 0.03 eV lower.", "With r²SCAN, VASP also relaxed the states that are stable or nearly so in a larger supercell, of 130 atoms whose images lie 12.8 Å apart, and corrected them likewise. That changed their energies by +0.18 eV at +4, +0.17 eV at +3, +0.16 eV at +2, +0.11 eV at +1 and +0.09 eV at 0. DD-RSH-CAM wasn't run in that cell, and its energies at those charges are given the same changes. Any other charge takes the change of the nearest one that was repeated.", "As the Fermi level rises through the gap, the defect's charge goes from +4 to +3, then +2, then +1, then 0. (+4/+3) lies 0.92 eV above the valence-band top and 3.50 eV below the conduction-band bottom. (+3/+2) lies 1.23 eV above the valence-band top and 3.19 eV below the conduction-band bottom. (+2/+1) lies 2.34 eV above the valence-band top and 2.08 eV below the conduction-band bottom. (+1/0) lies 3.11 eV above the valence-band top and 1.31 eV below the conduction-band bottom. No negative state was found to be stable in the gap.", "Counting from the valence-band top, the study from r²SCAN's energies, in HSE06's gap of 3.9 eV, has (+4/+2) at 0.95 eV; (+2/+1) at 2.16 eV; (+1/0) at 2.34 eV. That puts (+4/+2) 2.93 eV, (+2/+1) 1.72 eV and (+1/0) 1.54 eV below HSE06's conduction-band bottom.", "At a charge of +2, it has 4 O at 2.01 Å, and one Pb atom has moved 0.9 Å away from it. At a charge of +3, with one unpaired electron and 36% of the atoms' spin on one Pd, it has 4 O at 2.00 Å, and one Pb atom has moved 0.8 Å away from it. At a charge of +1, with one unpaired electron and 62% of the atoms' spin on one Pd, it has 4 O at 2.18 Å, and one Pb atom has moved 1.0 Å away from it. At a charge of +4, it has 4 O at 1.98 Å, and one Pb atom has moved 0.9 Å away from it. At a charge of 0, it has 3 O at 2.13 to 2.38 Å, and one Pb atom has moved 0.9 Å away from it.", "The defect's own relaxation in DD-RSH-CAM gained 0.16 eV at +4, 0.13 eV at +3, 0.11 eV at +2, 0.14 eV at +1 and 0.18 eV at 0.", "At a charge of +1 the defect can capture a hole from the valence-band top, which frees 2.34 eV. The atoms then rearrange, by 37.6 amu^½ Å in mass-weighted distance, and give 1.40 eV to phonons, so the emission peaks at 0.94 eV. Of that relaxation, 0.37 eV is the correction for the cell's size, mostly for the ions' polarisation beyond it. The motion and its forces are only those within the cell. An atom moves by 1.5 Å or more, even to the nearest copy of the final structure. Any error in DD-RSH-CAM's gap passes into these energies. So this capture's relaxation may include a step from one well to another, which one pair of parabolas doesn't describe, and no phonon energy, Huang–Rhys factor, barrier or width is given. This isn't the light of a transition within Pd's own d or f shells, which wasn't calculated. This hybrid's light, as it's calculated here, wasn't checked against measurement.", "At a charge of +4, +2 and 0 at least one starting structure didn't settle, or moved atoms too far out for this cell, and is left out. Where Pd has a partly filled d or f shell, its levels are less sure, since its starting structures and spins come from semilocal functionals, and a hybrid too can misplace such a shell. No run was made at a negative charge, since the search stops where PBEsol shows no level of the defect's own for more electrons, so such a state isn't ruled out."]}, "run_times": ["HSE06 single point, with a search for lower states, in our DFT code, 2 runs (60 to 61 atoms): 184 to 232 s each on 8 vCPUs (AMD EPYC, Intel Xeon).", "HSE06 relaxation, with a search for lower states, in our DFT code, 7 runs (60 to 61 atoms): 218 to 1,376 s each on 8 vCPUs (AMD EPYC, Intel Xeon).", "HSE06 band edges of the host in our DFT code (10 atoms): 26 s on 16 vCPUs (AMD EPYC).", "HSE06 relaxation of the host's own cell in our DFT code (10 atoms): 149 s on 8 vCPUs (Intel Xeon).", "HSE06 band edges of the host in our DFT code (10 atoms): 80 s on 8 vCPUs (Intel Xeon).", "DD-RSH-CAM single point, with a search for lower states, in our DFT code, 2 runs (60 to 61 atoms): 346 to 562 s each on 8 vCPUs (AMD EPYC, Intel Xeon).", "DD-RSH-CAM relaxation, with a search for lower states, in our DFT code, 7 runs (60 to 61 atoms): 348 to 3,634 s each on 8 vCPUs (AMD EPYC, Intel Xeon).", "DD-RSH-CAM band edges of the host in our DFT code (10 atoms): 46 s on 16 vCPUs (AMD EPYC).", "DD-RSH-CAM relaxation of the host's own cell in our DFT code (10 atoms): 126 s on 8 vCPUs (AMD EPYC).", "DD-RSH-CAM band edges of the host in our DFT code (10 atoms): 94 s on 8 vCPUs (AMD EPYC).", "HSE06 single point of a reference in our DFT code (1 atoms): 21 s on 8 vCPUs (AMD EPYC).", "r²SCAN single point, with a search for lower states, in our DFT code, 5 runs (60 to 61 atoms): 42 to 81 s each on 8 vCPUs (AMD EPYC, Intel Xeon).", "r²SCAN single point of a reference in our DFT code (1 atoms): 3 s on 8 vCPUs (AMD EPYC).", "G₀W₀ of the host in our DFT code (10 atoms): 34 s on 16 vCPUs (Intel Xeon).", "G₀W₀ of a doped supercell in our DFT code, 3 runs (61 atoms): 157 to 1,351 s each on 16 vCPUs (Intel Xeon)."]}